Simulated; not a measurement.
{"formula": "Cs2AmO4", "space_group": "I4/mmm", "property": "altermagnetism and spin splitting", "method": {"name": "r²SCAN", "program": "dft", "known_error": "Its classing of a given order agreed with a second analysis for all 137 antiferromagnets in our tests, so it is as sure as the calculated order and structure."}, "notes": ["In the calculated order, spins are opposed in half of the Am–Am pairs at 4.41 Å and in all at 6.23 Å. The real crystal's pattern can be another.", "The values leave out spin–orbit coupling.", "The remaining notes are on the crystal's structure and ground state.", "Rough estimates, from structures that learned potentials relaxed, put some other structures of this formula higher, and DFT didn't calculate them.", "Nearly all the compounds of Am from which the hull is built are copies of like elements' compounds, so a missing competing phase is likelier than usual.", "A partly filled 5f shell has several states in r²SCAN, and a calculation can end in one that is up to 0.1 eV per atom above the lowest, with another gap and another ranking of the magnetic orders. In our tests against measurement, r²SCAN bound trivalent americium too weakly, by about 0.8 eV for each Am atom, and tetravalent by 0.4. So it can make americium divalent where it really isn't.", "The moments on americium are the spins alone, without the orbital moment, which opposes the spin and is usually as large or larger. The real moments on americium, and their order, may be quite different, or they may vanish.", "r²SCAN puts the filled 5f levels of americium too high and the empty ones too low, so the real gap may be much wider than r²SCAN's, as it was by 1.5 to 2 eV in our tests of three dioxides.", "r²SCAN can choose the wrong magnetic order, or give one to a crystal that really has none."], "structure": {"cell": {"a": 4.406, "c": 14.743}, "sites": [["Cs", "4e", 0, 0, 0.3496], ["Am", "2a", 0, 0, 0], ["O", "4c", 0, 0.5, 0], ["O", "4e", 0, 0, 0.1269]], "relaxed_in": "r²SCAN", "starting_structure": "a guess, made by putting other elements into another crystal's structure, with its cell estimated from like compounds, by learned potentials and a fit to DFT's volumes"}, "values": {"is_altermagnet": false, "largest_spin_moment_within_a_sphere_μB": 2.89}, "ground_state": {"method": "r²SCAN", "program": "dft", "energy_above_hull_meV_per_atom": 0, "magnetic_order": "antiferromagnetic"}, "notes_on_the_results": {"notes": ["It isn't an altermagnet, since a translation takes one spin's atoms to the other's, which makes the two spins' bands the same at every k-point. None of the orders that were searched is one."]}}